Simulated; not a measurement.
{"material": "amorphous SiO₂/largely crystalline HfO₂ with an oxide layer of 50% Pa and 50% Ta, at 3.6×10¹⁴ cations/cm²", "family": "thinner and thicker dipole layers between amorphous silica and largely crystalline hafnia", "design": {"dopant": "Ta", "codopant": "Pa", "share": 50, "cations": 4}, "added_cations_1e14_per_cm2": {"Pa": 1.81, "Ta": 1.81}, "method": "Learned potentials made this structure. NEP89 quenched the two films, and PET-MAD relaxed them, and then, with every mass set to 25 u, melted the middle of the stack at 5000 K, held it at 3200 K for 4.5 ps, cooled it to 1400 K in 9 ps and then to 100 K, and relaxed it. r²SCAN at 500 eV (PAW, Γ point, dipole correction) then relaxed it for up to 12 steps, towards 0.12 eV/Å. Atoms tagged 0 stayed where the potentials put them, and those tagged 2 moved as one body. The undoped stacks' and crystalline oxides' values were calculated beforehand in the DFT code, with the same PAW files. A threshold shift is the vacuum step of a blank, which is the same stack with a layer of HfO₂, less this stack's. The blank's layer has as many cations as this one. What HSE06 adds to the blank is taken from a blank with eight. No cell was tested for whether bonds still join the silica to the hafnia.", "check_against_measurements": "At this dose the method failed its check. With La, Al and Y, mean shifts from the blank were 0.165 V off, where predicting no shift gives 0.166, though the three came out in the measured order. From the stack with no layer, which wasn't the check's zero, they were 0.05 V off. The measured values were interpolated or scaled from other doses, and the other elements and quantities are unchecked at this one. No measured shift was compared for Pa. Measured with Ta alone, in other stacks: about +0.1 V from a cap of unknown dose (Sato et al., VLSI Symposium 2008).", "limits": "There is no silicon channel, gate metal or fixed charge, and the layer was put at the interface by hand. The potentials have no explicit long-range electrostatics. PET-MAD's energies favour large dipoles more than r²SCAN's do, so it probably exaggerates differences between layers. The slab's free faces can set its gap. The melt's height is fixed by an assumed volume for each oxide, which the added thickness mostly repeats.", "note": "This is one small glass. Its step scatters from glass to glass by 0.6 to 1.2 V, depending on the layer, so only the mean of many is a prediction. A state's shares are as the DFT code divides it among the atoms, and another division would give other shares.", "zero_of_the_shifts": "The blank only adds HfO₂ to HfO₂, which should shift nothing, yet its vacuum step lies 0.21 ± 0.05 V from that of the stack with no layer, for an unknown cause. So the zero of these shifts is unsure by about that much, and those from the blank were mostly more negative than the measured ones.", "threshold_shift_of_all_cells_V": {"mean": -0.216, "standard_error": 0.064, "cells": 125, "mean_from_the_stack_with_no_layer": -0.003}, "r2SCAN": {"vacuum_step_hafnia_less_silica_eV": -0.716, "slab_gap_eV": 2.804, "highest_filled_state_shares": {"O": 0.95, "Si": 0.0, "Hf": 0.05, "Pa": 0.0, "Ta": 0.0}, "lowest_empty_state_shares": {"O": 0.12, "Si": 0.0, "Hf": 0.0, "Pa": 0.86, "Ta": 0.01}, "threshold_shift_V": -0.471, "largest_force_left_eV_per_angstrom": 0.106, "dopants": {"Pa": {"effective_coordination_number": 5.57, "oxygen_bond_angstrom": 2.181, "share_of_its_oxygens_on_Si": 0.58, "share_of_its_oxygens_on_Hf": 0.42}, "Ta": {"effective_coordination_number": 5.22, "oxygen_bond_angstrom": 1.936, "share_of_its_oxygens_on_Si": 0.27, "share_of_its_oxygens_on_Hf": 0.64}}, "Si_O_Si_bridges": 38, "oxygens_on_one_Si": 22, "O_O_bonds": 0}, "structure_from_the_learned_potentials": {"cell_angstrom": [10.5, 10.5, 28.0], "elements": "O O O O O O Si O O O O O Si Si O O Si O O Si O O Si Si O O O Si O Si Si O O O O O Si O O O Si O O Si Si Si O Si Si Si Si Si O O Si Si O O O O O Si O O Si O O O O O O O Hf O Hf Hf O Hf Hf Hf O Hf O O O O O O O Hf Hf O Hf Hf O O O O Hf O O O Hf O O O O Hf O O O O O Hf O O O Hf Hf Hf O Hf O O O Hf Hf O O O O O O O O O O Hf Hf O O O Hf O O O Pa O Ta O O O O O O O Ta Pa", "tags": "11011101000011110100001111110101011001101010001011111001111110011000000121112121222212212121211121221121211211122111211112222122112212222121112211111111111111", "positions_angstrom": [[3.819, 1.509, 17.132], [10.423, 0.856, 14.398], [5.738, 10.232, 6.279], [7.305, 8.16, 14.346], [5.486, 9.524, 12.026], [4.71, 2.402, 9.589], [6.43, 6.566, 7.507], [8.422, 7.315, 12.063], [1.25, 0.537, 7.392], [0.655, 1.933, 5.272], [3.642, 8.702, 6.717], [6.142, 5.999, 9.029], [5.166, 0.535, 17.654], [4.792, 6.277, 9.916], [10.062, 1.302, 9.062], [6.703, 1.264, 11.27], [0.728, 7.141, 7.908], [2.19, 1.91, 9.455], [9.621, 7.134, 5.362], [8.644, 1.46, 8.246], [10.139, 5.967, 7.666], [3.02, 0.403, 5.599], [5.026, 6.386, 13.052], [8.875, 3.559, 13.41], [8.188, 9.938, 12.528], [8.592, 2.991, 11.909], [0.917, 6.2, 12.177], [1.2, 1.306, 15.244], [0.461, 9.756, 5.166], [6.841, 10.219, 11.554], [0.999, 1.764, 8.429], [4.022, 4.859, 10.078], [2.16, 6.698, 7.256], [1.052, 7.342, 9.52], [6.296, 3.818, 11.0], [4.944, 6.432, 6.793], [1.363, 0.512, 5.776], [7.851, 2.472, 9.275], [3.411, 10.204, 13.348], [7.773, 0.113, 8.02], [3.656, 1.217, 9.451], [8.379, 9.39, 5.85], [7.716, 0.383, 15.196], [7.14, 9.61, 6.907], [4.124, 10.233, 6.656], [3.674, 7.267, 7.428], [4.528, 7.635, 14.04], [10.28, 2.947, 6.256], [8.657, 8.749, 11.409], [7.987, 6.758, 13.565], [3.884, 9.739, 11.902], [7.422, 2.665, 10.828], [9.415, 7.173, 14.483], [0.056, 8.493, 7.313], [9.87, 8.713, 5.86], [4.701, 3.536, 10.746], [8.722, 5.195, 13.484], [2.964, 8.417, 11.543], [6.525, 6.012, 13.416], [10.165, 8.976, 10.983], [10.455, 3.592, 13.818], [9.252, 5.818, 6.309], [8.962, 2.128, 6.794], [4.991, 6.723, 11.465], [6.938, 1.811, 15.212], [9.746, 4.379, 5.666], [3.961, 7.389, 9.023], [6.796, 8.162, 7.57], [7.65, 5.815, 6.715], [4.055, 0.388, 8.15], [0.745, 3.134, 7.572], [3.627, 0.244, 10.705], [5.268, 6.713, 21.303], [5.366, 7.197, 19.125], [2.298, 0.257, 17.716], [6.808, 6.02, 17.978], [5.267, 2.829, 22.777], [7.387, 8.986, 18.973], [3.517, 4.125, 22.407], [2.619, 8.817, 14.504], [1.768, 2.83, 22.779], [7.019, 9.376, 22.404], [0.018, 0.346, 21.018], [7.017, 2.875, 20.822], [8.816, 1.929, 19.11], [5.27, 8.081, 22.774], [5.267, 0.021, 22.829], [9.951, 9.166, 16.564], [3.516, 2.874, 20.822], [4.032, 3.019, 14.087], [3.518, 9.376, 22.404], [6.611, 0.118, 18.316], [7.015, 4.125, 22.407], [0.164, 2.561, 18.653], [2.102, 3.656, 18.534], [1.609, 1.251, 19.244], [3.518, 0.347, 21.015], [4.126, 5.153, 13.699], [8.766, 6.711, 21.305], [0.021, 8.126, 20.818], [7.158, 8.059, 17.203], [7.981, 2.894, 14.566], [0.018, 9.373, 22.406], [2.166, 6.825, 14.664], [3.519, 5.598, 21.018], [5.705, 6.288, 16.25], [1.693, 8.986, 18.344], [1.767, 6.711, 21.302], [5.324, 10.177, 16.199], [10.259, 4.437, 18.314], [4.206, 3.916, 16.025], [8.768, 8.08, 22.776], [8.767, 0.022, 22.834], [7.082, 2.859, 18.564], [1.947, 10.334, 15.676], [0.221, 6.714, 16.968], [0.019, 2.873, 20.825], [5.835, 8.363, 15.71], [10.342, 8.114, 18.471], [4.014, 3.419, 18.027], [7.858, 4.419, 17.654], [5.269, 1.462, 21.304], [3.519, 8.124, 20.82], [1.767, 5.271, 22.83], [5.267, 5.271, 22.831], [3.754, 5.915, 15.724], [1.768, 1.461, 21.306], [8.769, 2.831, 22.779], [1.702, 4.77, 15.972], [5.197, 1.884, 19.004], [8.764, 5.271, 22.833], [7.016, 5.597, 21.017], [8.55, 6.972, 19.094], [7.021, 8.126, 20.819], [1.767, 8.08, 22.773], [7.02, 0.349, 21.016], [1.769, 0.021, 22.832], [3.477, 7.824, 18.558], [0.017, 4.125, 22.408], [1.613, 6.734, 19.194], [5.611, 1.904, 14.291], [9.171, 9.615, 19.011], [8.77, 1.463, 21.308], [0.015, 5.598, 21.019], [0.965, 8.71, 13.322], [3.683, 8.022, 16.426], [0.438, 5.63, 14.343], [7.49, 9.246, 10.388], [1.159, 7.836, 11.402], [0.82, 1.718, 16.808], [3.986, 3.028, 12.08], [5.605, 4.444, 18.702], [4.082, 9.889, 18.398], [3.347, 5.809, 17.736], [6.495, 2.143, 16.747], [2.295, 2.227, 14.535], [1.288, 5.357, 17.784], [9.29, 9.548, 14.75]]}, "structure_after_r2SCAN": {"cell_angstrom": [10.5, 10.5, 28.0], "elements": "O O O O O O Si O O O O O Si Si O O Si O O Si O O Si Si O O O Si O Si Si O O O O O Si O O O Si O O Si Si Si O Si Si Si Si Si O O Si Si O O O O O Si O O Si O O O O O O O Hf O Hf Hf O Hf Hf Hf O Hf O O O O O O O Hf Hf O Hf Hf O O O O Hf O O O Hf O O O O Hf O O O O O Hf O O O Hf Hf Hf O Hf O O O Hf Hf O O O O O O O O O O Hf Hf O O O Hf O O O Pa O Ta O O O O O O O Ta Pa", "tags": "11011101000011110100001111110101011001101010001011111001111110011000000121112121222212212121211121221121211211122111211112222122112212222121112211111111111111", "positions_angstrom": [[3.752, 1.444, 16.962], [10.34, 0.818, 14.244], [5.738, 10.232, 6.279], [7.271, 8.073, 14.198], [5.486, 9.464, 11.908], [4.725, 2.393, 9.522], [6.43, 6.566, 7.507], [8.245, 7.156, 11.842], [1.25, 0.537, 7.392], [0.655, 1.933, 5.272], [3.642, 8.702, 6.717], [6.142, 5.999, 9.029], [5.103, 0.461, 17.466], [4.776, 6.254, 9.878], [10.06, 1.294, 9.058], [6.735, 1.216, 11.198], [0.728, 7.141, 7.908], [2.189, 1.919, 9.45], [9.621, 7.134, 5.362], [8.644, 1.46, 8.246], [10.139, 5.967, 7.666], [3.02, 0.403, 5.599], [4.999, 6.304, 12.97], [8.866, 3.51, 13.378], [8.162, 9.788, 12.378], [8.593, 2.977, 11.864], [0.846, 6.177, 12.161], [1.129, 1.264, 15.082], [0.461, 9.756, 5.166], [6.83, 10.158, 11.419], [0.999, 1.764, 8.429], [4.006, 4.838, 10.012], [2.16, 6.698, 7.256], [1.075, 7.303, 9.502], [6.272, 3.784, 10.989], [4.944, 6.432, 6.793], [1.363, 0.512, 5.776], [7.851, 2.493, 9.245], [3.463, 10.173, 13.308], [7.773, 0.113, 8.02], [3.65, 1.222, 9.439], [8.379, 9.39, 5.85], [7.644, 0.265, 14.988], [7.14, 9.61, 6.907], [4.124, 10.233, 6.656], [3.674, 7.267, 7.428], [4.514, 7.56, 13.932], [10.28, 2.947, 6.256], [8.571, 8.591, 11.23], [7.926, 6.68, 13.404], [3.887, 9.705, 11.847], [7.412, 2.651, 10.795], [9.408, 7.21, 14.17], [0.056, 8.493, 7.313], [9.87, 8.713, 5.86], [4.684, 3.518, 10.684], [8.68, 5.14, 13.504], [2.953, 8.386, 11.532], [6.486, 5.895, 13.33], [10.091, 8.832, 10.884], [10.431, 3.592, 13.816], [9.252, 5.818, 6.309], [8.962, 2.128, 6.794], [4.973, 6.702, 11.412], [6.875, 1.702, 15.05], [9.746, 4.379, 5.666], [3.961, 7.389, 9.023], [6.796, 8.162, 7.57], [7.65, 5.815, 6.715], [4.055, 0.388, 8.15], [0.745, 3.134, 7.572], [3.614, 0.241, 10.684], [5.212, 6.632, 21.108], [5.32, 7.126, 18.928], [2.231, 0.189, 17.546], [6.77, 5.92, 17.812], [5.211, 2.748, 22.582], [7.33, 8.906, 18.794], [3.461, 4.044, 22.212], [2.611, 8.776, 14.397], [1.712, 2.749, 22.584], [6.963, 9.296, 22.209], [-0.038, 0.266, 20.823], [6.961, 2.795, 20.627], [8.756, 1.834, 18.913], [5.214, 8.001, 22.579], [5.211, -0.059, 22.634], [9.939, 9.035, 16.339], [3.459, 2.794, 20.627], [3.985, 2.941, 13.977], [3.462, 9.295, 22.209], [6.537, 0.014, 18.134], [6.959, 4.045, 22.212], [0.09, 2.492, 18.48], [2.038, 3.568, 18.323], [1.534, 1.179, 19.056], [3.462, 0.267, 20.82], [4.087, 5.077, 13.584], [8.709, 6.631, 21.11], [-0.035, 8.045, 20.623], [7.132, 7.981, 17.029], [7.957, 2.79, 14.485], [-0.038, 9.292, 22.21], [2.15, 6.782, 14.506], [3.463, 5.517, 20.822], [5.657, 6.212, 16.106], [1.623, 8.906, 18.138], [1.711, 6.631, 21.107], [5.24, 10.105, 16.012], [10.215, 4.379, 18.178], [4.182, 3.833, 15.889], [8.712, 8.0, 22.58], [8.711, -0.058, 22.638], [7.031, 2.765, 18.389], [1.862, 10.286, 15.519], [0.142, 6.535, 16.669], [-0.038, 2.792, 20.63], [5.806, 8.292, 15.565], [10.269, 8.027, 18.208], [3.965, 3.333, 17.886], [7.808, 4.31, 17.453], [5.213, 1.382, 21.109], [3.463, 8.044, 20.625], [1.711, 5.19, 22.635], [5.211, 5.191, 22.636], [3.716, 5.838, 15.59], [1.711, 1.381, 21.111], [8.713, 2.75, 22.584], [1.716, 4.704, 15.791], [5.14, 1.787, 18.829], [8.708, 5.191, 22.638], [6.96, 5.517, 20.822], [8.507, 6.876, 18.889], [6.965, 8.046, 20.624], [1.711, 7.999, 22.578], [6.964, 0.269, 20.821], [1.712, -0.06, 22.637], [3.429, 7.769, 18.393], [-0.04, 4.045, 22.213], [1.518, 6.659, 18.98], [5.579, 1.836, 14.099], [9.125, 9.512, 18.785], [8.713, 1.382, 21.112], [-0.041, 5.517, 20.824], [0.928, 8.746, 13.225], [3.64, 7.956, 16.275], [0.387, 5.646, 14.34], [7.434, 9.185, 10.228], [1.136, 7.795, 11.382], [0.738, 1.678, 16.632], [3.922, 2.985, 11.975], [5.569, 4.353, 18.544], [4.011, 9.817, 18.221], [3.301, 5.728, 17.598], [6.42, 2.01, 16.583], [2.244, 2.144, 14.37], [1.257, 5.262, 17.626], [9.26, 9.493, 14.534]]}, "run_times": ["melt and quench of 2 cells with the learned potential PET-MAD, 64 runs (158 atoms): 1,996 to 6,061 s each on 4 vCPUs (AMD EPYC, Intel Xeon).", "r²SCAN relaxation, 128 runs (158 atoms): 222 to 3,724 s each on 16 vCPUs (AMD EPYC, Intel Xeon).", "HSE06 single point, 4 runs (158 atoms): 370 to 707 s each on 16 vCPUs (AMD EPYC, Intel Xeon)."]}